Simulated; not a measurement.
{"fragment": "Al(CH3CH(CH2)CH3)", "formula": "AlC4H9", "abbreviations": {"CH3CH(CH2)CH3": "isobutyl, C4H9"}, "face": "η₂-CuAl(001)", "about": "Part of a network of reactions for the thermal atomic layer deposition of CuAl on itself. The slab was cut from the crystal at rev-vdW-DF2's lattice (a = 12.064, b = 4.085, c = 6.914 Å), and is 11.3 Å thick, with its lowest 70% of atoms held and Al and Cu outermost. That cell is monoclinic, with β = 124.9°. In rev-vdW-DF2 it had the lowest surface energy of 43 endings of 6 low-index faces that aren't polar, each in its smallest cell, at chemical potentials midway between those of the film's equilibria with its two neighbouring solids. In rev-vdW-DF2's tests of this slab with Cl, CO and an adatom, a finer k-mesh than the energies' moved an energy of adsorption by up to 0.02 eV (1.6%), a wider cell (where the site was the same) by 0.01 eV (1.1%), and more held layers by 0.05 eV (3.6%), where the percentages are of those energies' mean size. The film is taken to be this form of the crystal, though it may grow in another, or be amorphous.", "method": "Plane-wave PAW DFT. rev-vdW-DF2 made the structures and vibrations, from starts that learned potentials proposed, and r²SCAN+rVV10, optB88-vdW and RPBE are single points on those structures. optB88-vdW is close kin to rev-vdW-DF2, so their agreement shows little, and RPBE has no dispersion, so it binds large fragments too weakly. A star marks what is adsorbed. Each fragment is alone in its cell on a clean face, where a film that grows is crowded and rough. Energies are electronic, with no zero-point energy unless they say so. The slab is Al60Cu55, with its lowest 80 atoms held, in a cell of 1.23 nm² by 30 Å, with a dipole correction. Its k-mesh is 2×2 shifted for structures and 3×3 shifted for energies, which are extrapolated from a Gaussian smearing of 0.2 eV. Each energy had a search for lower electronic states. rev-vdW-DF2's also tested for a magnet, and the other methods have spin only where it found one. Free molecules and solids were relaxed in rev-vdW-DF2 too, in cells and meshes of their own, and each method has one cutoff for them and the slab. Atoms count as bonded within 1.22 times the sum of their covalent radii plus 0.1 Å, and hollows of different stacking aren't told apart. Wavenumbers are with the slab held still, so by the reduced mass the stretch of a bond to one of its atoms is too low, by up to about half where that atom is much the lighter.", "search": "The learned potential PET-MAD relaxed 112 starts, which were made by docking it at random sites. It then tried 96 changes to the lowest. Another learned potential relaxed 144 more starts. DFT relaxed 5 of the proposed structures.", "known_errors": ["Against 9 binding energies of H, O and small molecules on Ru, Rh and Ir, derived from measurements, the mean absolute error was 0.33 eV (29% of the mean size) in rev-vdW-DF2, 0.49 (43%) in r²SCAN+rVV10, 0.33 (29%) in optB88-vdW and 0.29 (25%) in RPBE. In rev-vdW-DF2, all of them were too strong. RPBE's error is mostly that of NH₃ and two alkanes, which it binds too weakly or not at all. In rev-vdW-DF2, 7 differences between them of over 0.2 eV (0.61 on average) were 25% off, and 100% had the right sign. So rev-vdW-DF2 missed our pass mark (0.2 eV and 25%, with differences under 50% off and 85% right in sign). Trends between faces are barely tested. No measured case had a halogen, a precursor or a large ligand, or was on Mo or a compound.", "In all 26 whole reactions that were checked against tabulated enthalpies (of metal halides, carbonyls and RuO₄), all four methods put the way from the gaseous precursor to the film too far uphill, by a mean 1.6 to 1.9 eV a molecule (47% to 57% of the mean size). Their spread doesn't show this error, and how it's shared among the steps is unknown.", "A random 75 early fragments were searched again, about three times as hard and from another seed. In rev-vdW-DF2 that found a state over 0.1 eV lower (3% of a mean formation energy) in 6 of them, by at most 0.8 eV. The larger ones among them had had about 50 to 65 starts on PET-MAD, where later ones have 112."], "formation_energy_eV": {"reaction": "Al(solid) + 4 CH4(g) → Al(CH3CH(CH2)CH3)* + 3.5 H2(g)", "rev-vdW-DF2": 2.09, "r²SCAN+rVV10": 2.57, "optB88-vdW": 1.88, "RPBE": 3.08, "range": "1.20 eV, 50% of their mean size (0.69 eV without RPBE)", "signs": "agree"}, "in_rev-vdW-DF2": {"bonded": "Al to 3 Al and 2 Cu", "bonds_to_the_slab_Å": {"Al1–Al(s)": [2.64, 2.65, 2.7], "Al1–Cu(s)": [2.72, 2.96]}, "own_bonds_Å": {"Al1–C2": 2.01, "C2–C5": 1.54, "C5–C7": 1.53, "C5–C11": 1.53}, "bader_charge_e": 0.5, "bader_charges_e": {"Al1": 1.18, "C2": -0.63, "C5": 0.09, "C7": 0.02, "C11": 0.01}, "work_function_eV": {"clean": 4.09, "with_it": 4.18}, "d_band_centre_of_the_bonded_atoms_when_clean_eV": -3.59, "largest_move_of_a_slab_atom_Å": 0.47, "wavenumbers_cm-1": "31 38 57 98 106 166 171 212 239 264 345 363 467 563 636 784 896 938 940 987 992 1132 1162 1174 1277 1309 1342 1359 1392 1424 1433 1442 1451 2866 2895 2913 2918 2959 2967 2978 2994 3001", "poses_and_their_eV_above_it_on_the_structures_mesh": [["Al to 3 Al and 2 Cu", 0.0], ["Al to 3 Al and 1 Cu", 0.0], ["Al to 3 Al and 2 Cu", 0.02], ["Al to 3 Al and 2 Cu", 0.08]], "structure_Å": "Al1 0.00 0.00 1.65; C2 0.14 -0.50 3.60; H3 -0.73 -0.04 4.11; H4 0.00 -1.59 3.65; C5 1.44 -0.08 4.31; H6 1.39 -0.48 5.34; C7 1.57 1.44 4.41; H8 0.70 1.88 4.92; H9 1.65 1.89 3.41; H10 2.47 1.72 4.98; C11 2.67 -0.69 3.65; H12 3.59 -0.48 4.23; H13 2.82 -0.27 2.63; H14 2.58 -1.79 3.54; Cu(s) -0.01 -0.02 -1.30; Al(s) 1.12 1.92 0.21; Cu(s) -1.10 -1.86 0.00; Al(s) -2.16 0.45 0.20; Al(s) 1.41 -1.69 0.09"}, "run_times": ["a search for a fragment's poses with the learned potential PET-MAD (129 atoms): 1,316 s on 16 vCPUs (AMD EPYC).", "relaxations with a learned potential, and not DFT (129 atoms): 33 s on one shared H100.", "rev-vdW-DF2 relaxation of a slab, 6 runs (115 to 129 atoms): 109 to 1,430 s each on 16 vCPUs (Intel Xeon).", "rev-vdW-DF2 single point on a slab, with a search for lower electronic states, 4 runs (115 to 129 atoms): 36 to 935 s each on 16 vCPUs (AMD EPYC, Intel Xeon).", "r²SCAN+rVV10 single point on a slab, with a search for lower electronic states, 2 runs (115 to 129 atoms): 228 to 325 s each on 16 vCPUs (AMD EPYC, Intel Xeon).", "optB88-vdW single point on a slab, with a search for lower electronic states, 2 runs (115 to 129 atoms): 95 to 135 s each on 16 vCPUs (Intel Xeon).", "RPBE single point on a slab, with a search for lower electronic states, 2 runs (115 to 129 atoms): 85 to 128 s each on 16 vCPUs (AMD EPYC, Intel Xeon).", "rev-vdW-DF2 force constants of an adsorbate by finite differences in the DFT code, 3 runs (129 atoms): 647 to 1,301 s each on 16 vCPUs (AMD EPYC, Intel Xeon)."]}